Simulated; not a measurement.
{"what": "Modifying a surface, as before an etch: O replaced by 2 F, on a rearranged form of fluorinated rutile TiO₂(110), with terminal F and bridging F", "coverage": "1 exchange in the cell, which is 0.9 per nm², or 1/6 for each (1×1) cell of the unreconstructed face", "series": "The coverage changes, through 1, 2, 3, 4 and 6 in the cell.", "method": "Plane-wave PAW DFT in our DFT code, with a smooth cutoff centred on 570 eV, a Γ-centred 2×2 mesh, a dipole correction, and Gaussian smearing of 0.02 eV, extrapolated to zero. Slabs and gases were relaxed in r²SCAN+rVV10. RPBE, rev-vdW-DF2 and HSE06 are single points on the r²SCAN+rVV10 structures and lattice, and of those only rev-vdW-DF2 has dispersion. The cell keeps the untreated lattice, so a modified layer can be strained. Energies have no zero-point, thermal or spin–orbit terms, and none is a barrier. Each slab's energy had a search for lower electronic states, spin-polarised ones included (a lighter one in HSE06). Each gas is the lowest of a few shapes, in each functional's own lowest spin, which needn't be the measured ground state.", "starting_surface": "Ti₃₆F₁₂H₁₂O₇₂, over 114.8 Å². The slab was cut from the bulk crystal, with 3 trilayers, of which the lowest is held. Some of the top layer's O were each exchanged for two F, at places that were sought with the learned potential PET-MAD and ranked in r²SCAN+rVV10. Its back has split water, which stands in for the crystal below. Binding on this face swings with the number of layers. On the bare slab, split water is bound about 0.1 eV (8%) more strongly than the mean for six and seven layers, and NH₃ within 2% of it. The slab's highest filled level lies in its lower half, about 0.3 eV inside the upper half's gap. The slab's lowest empty level lies in its lower half, about 0.2 eV inside the upper half's gap. This is the ordered form. One in which a few F have changed places with in-plane O is lower by about 0.01 eV for each F. All that, and any count in its name, describes the surface as it was first made. A further search with nothing added, on learned potentials and then in DFT, found a rearranged form, which is the start here. Its energy against the first, in eV a cell, is -0.50 in r²SCAN+rVV10, -1.44 in RPBE and -0.67 in rev-vdW-DF2. Back bonds broken: 5 Ti–O and 2 Ti–F. New ones: 1 Ti–F and 2 Ti–O. Some F has gone into the slab, down to 1.4 Å under the first form's top cation. Atoms other than H, N, O, S and halogens that lie over 1.2 Å from the first places that they best match: 1 Ti (up to 2.4 Å; 1 lifted, by up to 2.0). Its top, from which heights count, lies 1.7 Å above the first form's. A real surface needn't have this form.", "search": "Basin hopping with short anneals, on the learned potentials PET-MAD-XS and PET-MAD-S (1.6), which have no spin, tried 5,625 structures, with the added atoms on the surface, in its bonds and beneath it. The lowest from a search that began on the surface as it was first made was a start and a candidate too. The surface's own atoms could move, but none was added or lost beyond the exchange, which fixes only the net composition. A structure didn't count if a molecule had come off, if two like added atoms had bonded, if one lay among the held atoms, or if it stood over 6 Å above the starting top. DFT calculated 18 of them and relaxed 12, with PET-MAD-S choosing the optimiser's steps. The lowest in this cell needn't be the real surface's form, nor one that it can reach.", "known_errors": "This surface's values haven't been checked against measurements. On elemental metals, r²SCAN+rVV10 overbound 14 measured adatoms by a mean 12% of their bonds (0.41 eV), and RPBE erred by 5%. Against nine measured enthalpies of reactions among main-group gases, the bare electronic energies were off by a mean 2% (0.16 eV) in r²SCAN+rVV10, 8% in RPBE, 5% in rev-vdW-DF2 and 2% in HSE06. Against four of tungsten's fluorides, which also lack spin–orbit coupling, r²SCAN+rVV10 overbound by a mean 7% (0.9 eV). Removal energies haven't been checked against measurements, and aren't etch rates. They can jump by several eV between coverages, with how well the hole heals. Of about 1,600 whose remaining atoms another calculation also reached, a fifth were over 10% lower with the rest in its lowest known form. RPBE's removal energies can be far below the others'. In one test each on Si, TiN and HfO₂, relaxing the slabs in RPBE at its own volume raised them by 1, 5 and 19% (up to 0.65 eV), which closed under a fifth of that difference. A second search, twice as hard and from another seed, ended over 0.05 eV a cell above or below the first in 3 of 78 plain overlayers, and in 33 of 76 rebuilt layers. Those 33 differed by a median 3% of the mean reaction energy (0.04 eV), and four by over 10%. On the same structures and one k-point, VASP differed from our DFT code by a mean 0.7% in both 173 reaction energies (0.01 eV) and 100 removal energies (0.03 eV). Lower structures can still have been missed. A rebuilt layer's shift of levels depends on the structure that its search ended in, which all the methods share. In 76 such layers a second search moved it by a mean 22% (0.24 eV) in r²SCAN+rVV10, and by up to 2 eV, with a change of sign. It moved 78 plain overlayers' shifts by a mean 4%, and seven of those by 0.05 to 0.5 eV.", "lowest_structure_in_r²SCAN+rVV10": "Back bonds broken in the cell, besides those of the atoms that were exchanged: 0. Added atoms that lie beneath a neighbour: 1.", "reaction_energies_eV (negative is downhill)": [{"reaction": "O(surface) + 2 HF(g) → 2 F(surface) + H₂O(g)", "mean_from_the_starting_surface": {"r²SCAN+rVV10": -1.21, "RPBE": -0.72, "rev-vdW-DF2": -0.99, "HSE06": -0.89}, "methods_on_its_sign": "they agree"}, {"reaction": "O(surface) + F₂(g) → 2 F(surface) + 1/2 O₂(g)", "mean_from_the_starting_surface": {"r²SCAN+rVV10": -4.35, "RPBE": -3.75, "rev-vdW-DF2": -3.99, "HSE06": -4.09}, "methods_on_its_sign": "they agree"}], "taking_off_an_atom": {"about": "The energy to take one atom of the surface into the gas, alone or with ligands from within 5 Å. PET-MAD-S ranked up to 12 unlike atoms that have enough within that reach, mostly with only their own and the nearest others, and DFT relaxed what the easiest of those left behind. That had no further search, so each value is an upper bound on its reaction's energy in this cell. A lone atom was taken from a modified site. Bonds and moves are net changes, since a like atom can drop into the hole. Only these products were tried.", "from_this_surface": [{"leaves_as": "TiF₄(g)", "its_unpaired_electrons_in_r²SCAN+rVV10": 0, "energy_eV": {"r²SCAN+rVV10": 2.94, "RPBE": 0.67, "rev-vdW-DF2": 2.28, "HSE06": 1.92}, "methods_on_the_sign": "they agree", "bonds_cut": {"Ti–O": 5, "Ti–F": 5}, "net_bonds_gained_by_the_rest": {"Ti–O": 1, "Ti–F": 2}, "its_ligands": "It had 1 of its 4 ligands, and took 3 from other atoms.", "atoms_tried": 8, "largest_move_of_the_rest_Å": 1.93}]}, "the_modified_layer": {"about": "All in r²SCAN+rVV10, as means over each group. For the surface's own atoms, two numbers are the values before and after the modification. Bonds are judged by distance. A back bond joins two of the starting surface's atoms, other than H and terminal groups, and counts as broken once it's 25% longer or another atom has gone into it. ICOHP (more negative for a stronger covalent bond, and not a bond energy) and the bond order ICOBI come from our DFT code's own, still provisional projection, and compare only between bonds of the same elements. Bader's charges are left out where their basins are in doubt. Löwdin's depend on the projection, and show only trends.", "added_atoms": [{"atoms": "1 F, bonded to 1 Ti", "height_over_those_Å": 1.73, "Bader_charge_e": -0.56, "Löwdin_charge_e": -0.33, "F–Ti": {"length_Å": 1.732, "ICOHP_eV": -6.83, "ICOBI": 1.03}}, {"atoms": "1 F, bonded to 3 Ti, with at least one of those over 0.6 Å above it", "height_over_those_Å": 0.2, "Bader_charge_e": -0.79, "Löwdin_charge_e": -0.53, "F–Ti": {"length_Å": 2.145, "range_Å": [2.1, 2.22], "ICOHP_eV": -2.13, "ICOBI": 0.23}}], "lowest_and_highest_added_atom_over_the_starting_top_Å": [-5.52, -1.56], "mean_distance_to_the_nearest_like_added_atom_Å": {"F": 3.95}, "the_surface's_atoms": [{"atoms": "2 Ti, bonded to 1 F of the added atoms", "rise_Å": 0.0, "Bader_charge_e": [2.37, 2.37], "change_of_Löwdin_charge_e": 0.02, "back_bonds_an_atom": {"before": 6.0, "kept": 5.0, "lost_in_the_exchange": 1.0}, "kept_back_bonds": {"to": "O", "length_Å": [1.939, 1.927], "ICOHP_eV": [-4.44, -4.59], "ICOBI": [0.649, 0.681]}}, {"atoms": "1 Ti, bonded to 2 F of the added atoms", "rise_Å": 0.54, "Bader_charge_e": [2.34, 2.41], "change_of_Löwdin_charge_e": 0.06, "back_bonds_an_atom": {"before": 5.0, "kept": 4.0, "lost_in_the_exchange": 1.0}, "kept_back_bonds": {"to": "F, O", "length_Å": [1.922, 1.934], "ICOHP_eV": [-4.38, -4.21], "ICOBI": [0.638, 0.614]}}], "broken_back_bonds_in_the_cell": 0}, "levels_eV": {"about": "The edges are the highest filled and lowest empty levels on the mesh, from the vacuum over the top face. The whole slab's are often states of its untreated back, so the upper half's take only levels with a third or more of their weight above about the starting slab's middle, and can jump by 1 eV or more as a level crosses that share. They are a thin slab's, which may be surface states, and aren't the bulk's ionisation energy or electron affinity.", "edges": {"r²SCAN+rVV10": {"before": {"whole_slab": [-8.79, -6.57], "upper_half": [-9.17, -6.19]}, "after": {"whole_slab": [-9.01, -6.79], "upper_half": [-9.38, -6.37]}}, "HSE06": {"before": {"whole_slab": [-9.61, -6.24], "upper_half": [-10.01, -5.81]}, "after": {"whole_slab": [-9.86, -6.5], "upper_half": [-10.25, -6.01]}}}, "rise_of_the_vacuum_level_over_the_held_atoms'_potential": {"r²SCAN+rVV10": 0.23, "RPBE": 0.2, "rev-vdW-DF2": 0.2, "HSE06": 0.26}}, "other_structures": {"others_that_r²SCAN+rVV10_relaxed_to_within_0.01_to_0.2_eV_a_cell": 4, "some_with_other_sites_or_bonds (which needn't be the next lowest)": [{"r²SCAN+rVV10_energy_above_this_one_eV_a_cell": 0.07, "added_atoms": "1 F bonded to 1 Ti; 1 F bonded to 2 Ti. Broken bonds of the surface's own: 0."}]}, "structure": {"about": "Relaxed in r²SCAN+rVV10, in Cartesian Å, and without its 54 deepest atoms.", "cell": [[10.972, 0.0, 0.0], [3.312, 10.46, 0.0], [0.0, 0.0, 30.0]], "added": ["F 11.94 8.61 12.82", "F 11.93 8.70 8.87"], "others": ["F 4.82 0.78 14.37", "F 7.20 5.14 12.77", "F 3.34 10.40 12.70", "F 4.92 2.98 12.68", "F 9.61 7.01 12.66", "Ti 4.85 1.07 12.66", "F 2.80 1.44 12.65", "O 6.59 0.93 12.18", "F 7.55 9.70 12.15", "O 9.03 2.54 12.04", "F 5.24 7.83 12.02", "F 11.45 4.34 12.01", "F 2.87 6.08 12.00", "Ti 12.01 8.65 11.09", "Ti 7.82 1.60 11.03", "Ti 7.14 5.16 11.02", "Ti 3.38 10.43 10.95", "Ti 9.53 6.87 10.91", "O 5.21 5.35 10.90", "Ti 10.14 3.33 10.89", "O 11.46 1.88 10.88", "O 7.61 7.12 10.87", "O 2.83 3.62 10.87", "O 9.00 0.06 10.86", "O 2.90 8.50 10.82", "O 9.12 5.04 10.81", "O 11.53 6.77 10.78", "F 10.07 8.80 10.78", "Ti 2.42 1.73 10.78", "O 6.72 3.31 10.77", "O 5.26 10.25 10.76", "Ti 4.12 6.93 10.74", "Ti 6.58 8.76 10.73", "O 4.34 1.58 10.72", "Ti 12.61 5.19 10.68", "Ti 4.79 3.41 10.65", "O 5.27 7.79 9.53", "O 9.10 2.56 9.52", "O 2.91 6.05 9.51", "O 11.50 4.33 9.49", "F 6.82 0.92 9.45", "O 7.54 9.45 9.44", "O 7.13 5.23 8.84", "O 2.41 1.74 8.83", "O 9.54 6.98 8.82", "O 14.28 10.46 8.82", "O 4.76 3.50 8.81", "Ti 8.32 6.07 7.69", "Ti 1.23 0.83 7.65", "Ti 9.07 2.60 7.63", "Ti 7.65 9.60 7.60", "O 9.52 4.49 7.57", "O 3.29 7.98 7.56", "Ti 11.45 4.31 7.56", "O 4.77 1.01 7.56", "O 11.91 6.25 7.56", "O 9.58 9.44 7.55", "O 7.14 2.75 7.54", "Ti 5.28 7.82 7.54", "O 5.67 9.72 7.53", "Ti 2.86 6.11 7.53", "O 11.02 2.45 7.52", "O 8.63 0.70 7.51", "Ti 6.02 4.37 7.51", "O 4.80 5.94 7.50", "O 2.43 4.20 7.50", "Ti 6.70 0.85 7.50", "O 7.17 7.67 7.49", "Ti 13.18 9.62 7.47", "Ti 10.67 7.76 7.46", "Ti 3.57 2.62 7.45", "O 11.92 8.70 6.32", "O 7.17 5.21 6.30", "O 2.40 1.72 6.29", "O 3.34 10.44 6.29", "O 9.55 6.96 6.29", "O 4.79 3.47 6.28"]}, "run_times": ["r²SCAN+rVV10 relaxation of the starting surface in our DFT code, with other functionals' single points, 2 runs (132 atoms): 666 to 980 s each on 16 vCPUs (AMD EPYC, Intel Xeon).", "r²SCAN+rVV10 relaxations of a gas in our DFT code, with other functionals' single points, 5 runs (2 to 5 atoms): 143 to 1,851 s each on 8 vCPUs (AMD EPYC).", "relaxations with the treatment undone, on the learned potential PET-MAD-S (1.6): 102 s on 16 vCPUs (Intel Xeon 6975P-C).", "HSE06 single points in our DFT code, from r²SCAN+rVV10's states, 2 runs (128 to 132 atoms): 2,094 to 3,154 s each on 32 vCPUs (AMD EPYC 9755, Intel Xeon).", "basin hopping on the learned potentials PET-MAD-XS and PET-MAD-S (1.6), 3 runs (133 atoms): 1,243 to 1,981 s each on 16 vCPUs (AMD EPYC, Intel Xeon).", "r²SCAN+rVV10 relaxations of a coverage's candidates in our DFT code, with other functionals' single points (133 atoms): 5,699 s on 16 vCPUs (Intel Xeon 6975P-C).", "r²SCAN+rVV10 relaxations of the surfaces that products leave behind, in our DFT code, with other functionals' single points (128 atoms): 804 s on 16 vCPUs (Intel Xeon)."]}